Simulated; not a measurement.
{"formula": "Zr2CoRhSb2", "space_group": "Pm", "property": "electric field gradients and quadrupole couplings", "method": {"name": "r²SCAN", "program": "dft", "known_error": "In our tests on 74 crystals, 83 quadrupole couplings of various elements lay typically 10% from the measured ones, and within 25% four times in five, though small ones can be far off."}, "notes": ["The gradients are for atoms at rest. Vzz is the tensor's principal value of largest size. A coupling is the size of eQVzz/h, for the isotope's tabulated quadrupole moment Q (Stone, IAEA, INDC(NDS)-0833, 2021). A site's number counts its element's sites in the structure's order.", "Spin–orbit coupling is left out, which can move the gradients at and beside Sb. In our tests it moved some heavy elements' by next to nothing, and Bi's in Bi₂Se₃ by over half.", "The remaining notes are on the crystal's structure and ground state.", "r²SCAN puts the magnetic metals Cr, Fe and Co too low in energy beside many of their compounds, so one that has been made can seem unstable, most of all where that element is among its competing phases."], "caution": "The crystal's structure or ground state is in some doubt; see the notes after the results.", "structure": {"cell": {"a": 7.583, "b": 4.37, "c": 14.507, "beta": 99.89}, "sites": [["Zr", "1a", 0, 0, 0], ["Zr", "1a", 0.2429, 0, 0.7488], ["Zr", "1a", 0.4907, 0, 0.4906], ["Zr", "1a", 0.7512, 0, 0.2493], ["Zr", "1b", 0.2388, 0.5, 0.248], ["Zr", "1b", 0.4859, 0.5, 0.9961], ["Zr", "1b", 0.7419, 0.5, 0.7458], ["Zr", "1b", 0.9916, 0.5, 0.49], ["Co", "1a", 0.0573, 0, 0.1862], ["Co", "1a", 0.3036, 0, 0.9351], ["Co", "1a", 0.8063, 0, 0.4308], ["Co", "1b", 0.3035, 0.5, 0.4303], ["Rh", "1a", 0.554, 0, 0.6821], ["Rh", "1b", 0.0547, 0.5, 0.6829], ["Rh", "1b", 0.5566, 0.5, 0.1851], ["Rh", "1b", 0.8063, 0.5, 0.9353], ["Sb", "1a", 0.1195, 0, 0.3706], ["Sb", "1a", 0.3625, 0, 0.1212], ["Sb", "1a", 0.6112, 0, 0.8736], ["Sb", "1a", 0.8658, 0, 0.614], ["Sb", "1b", 0.1235, 0.5, 0.8738], ["Sb", "1b", 0.3642, 0.5, 0.614], ["Sb", "1b", 0.6186, 0.5, 0.3738], ["Sb", "1b", 0.8756, 0.5, 0.1249]], "relaxed_in": "r²SCAN", "starting_structure": "a calculated one from the Open Quantum Materials Database"}, "values": {"sites": {"Zr1": {"Vzz_1e21_V_per_m2": 0.61, "asymmetry": 0.14, "isotope": "91Zr", "quadrupole_coupling_size_MHz": 2.6, "highest_NQR_line_MHz": 0.777}, "Zr2": {"Vzz_1e21_V_per_m2": 0.57, "asymmetry": 0.44, "isotope": "91Zr", "quadrupole_coupling_size_MHz": 2.41, "highest_NQR_line_MHz": 0.697}, "Zr3": {"Vzz_1e21_V_per_m2": -0.54, "asymmetry": 0.73, "isotope": "91Zr", "quadrupole_coupling_size_MHz": 2.31, "highest_NQR_line_MHz": 0.638}, "Zr4": {"Vzz_1e21_V_per_m2": -0.52, "asymmetry": 0.18, "isotope": "91Zr", "quadrupole_coupling_size_MHz": 2.2, "highest_NQR_line_MHz": 0.654}, "Zr5": {"Vzz_1e21_V_per_m2": -0.55, "asymmetry": 0.23, "isotope": "91Zr", "quadrupole_coupling_size_MHz": 2.33, "highest_NQR_line_MHz": 0.692}, "Zr6": {"Vzz_1e21_V_per_m2": -0.68, "asymmetry": 0.02, "isotope": "91Zr", "quadrupole_coupling_size_MHz": 2.88, "highest_NQR_line_MHz": 0.865}, "Zr7": {"Vzz_1e21_V_per_m2": 0.29, "asymmetry": 0.43, "isotope": "91Zr", "quadrupole_coupling_size_MHz": 1.25, "highest_NQR_line_MHz": 0.364}, "Zr8": {"Vzz_1e21_V_per_m2": -0.33, "asymmetry": 0.54, "isotope": "91Zr", "quadrupole_coupling_size_MHz": 1.39, "highest_NQR_line_MHz": 0.397}, "Co1": {"Vzz_1e21_V_per_m2": -0.24, "asymmetry": 0.22, "isotope": "59Co", "quadrupole_coupling_size_MHz": 2.42, "highest_NQR_line_MHz": 0.516}, "Co2": {"Vzz_1e21_V_per_m2": -0.34, "asymmetry": 0.25, "isotope": "59Co", "quadrupole_coupling_size_MHz": 3.44, "highest_NQR_line_MHz": 0.733}, "Co3": {"Vzz_1e21_V_per_m2": -1.22, "asymmetry": 0.23, "isotope": "59Co", "quadrupole_coupling_size_MHz": 12.4, "highest_NQR_line_MHz": 2.64}, "Co4": {"Vzz_1e21_V_per_m2": -1.06, "asymmetry": 0.17, "isotope": "59Co", "quadrupole_coupling_size_MHz": 10.7, "highest_NQR_line_MHz": 2.29}, "Rh1": {"Vzz_1e21_V_per_m2": 0.81, "asymmetry": 0.17}, "Rh2": {"Vzz_1e21_V_per_m2": 1.02, "asymmetry": 0.01}, "Rh3": {"Vzz_1e21_V_per_m2": -0.112, "asymmetry": 0.2}, "Rh4": {"Vzz_1e21_V_per_m2": 0.38, "asymmetry": 0.6}, "Sb1": {"Vzz_1e21_V_per_m2": -1.47, "asymmetry": 0.18, "Vzz_axis": "at 14° to its shortest bond (to Co)", "isotope": "121Sb", "quadrupole_coupling_size_MHz": 19.3, "highest_NQR_line_MHz": 5.76}, "Sb2": {"Vzz_1e21_V_per_m2": 2.3, "asymmetry": 0.52, "Vzz_axis": "at 50° to its shortest bond (to Co)", "isotope": "121Sb", "quadrupole_coupling_size_MHz": 30.3, "highest_NQR_line_MHz": 8.66}, "Sb3": {"Vzz_1e21_V_per_m2": -1.91, "asymmetry": 0.35, "Vzz_axis": "along b", "isotope": "121Sb", "quadrupole_coupling_size_MHz": 25.1, "highest_NQR_line_MHz": 7.36}, "Sb4": {"Vzz_1e21_V_per_m2": -0.72, "asymmetry": 0.53, "Vzz_axis": "along b", "isotope": "121Sb", "quadrupole_coupling_size_MHz": 9.44, "highest_NQR_line_MHz": 2.7}, "Sb5": {"Vzz_1e21_V_per_m2": -1.6, "asymmetry": 0.65, "Vzz_axis": "towards a neighbouring Rh", "isotope": "121Sb", "quadrupole_coupling_size_MHz": 21.0, "highest_NQR_line_MHz": 5.9}, "Sb6": {"Vzz_1e21_V_per_m2": 1.33, "asymmetry": 0.46, "Vzz_axis": "towards a neighbouring Co", "isotope": "121Sb", "quadrupole_coupling_size_MHz": 17.5, "highest_NQR_line_MHz": 5.05}, "Sb7": {"Vzz_1e21_V_per_m2": -2.91, "asymmetry": 0.16, "Vzz_axis": "along c (towards a neighbouring Rh)", "isotope": "121Sb", "quadrupole_coupling_size_MHz": 38.3, "highest_NQR_line_MHz": 11.4}, "Sb8": {"Vzz_1e21_V_per_m2": -2.21, "asymmetry": 0.41, "Vzz_axis": "at 88° to its shortest bond (to Co)", "isotope": "121Sb", "quadrupole_coupling_size_MHz": 29.0, "highest_NQR_line_MHz": 8.44}}}, "ground_state": {"method": "r²SCAN", "program": "dft", "energy_above_hull_meV_per_atom": 12, "magnetic_order": "none"}, "notes_on_the_results": {"notes": ["By Löwdin's projections, Sb2's p orbital along the axis of Vzz holds 1.24 electrons, and the two across it 1.25 each on average; Sb7's p orbital along the axis of Vzz holds 1.26 electrons, and the two across it 1.25 each on average; Sb8's p orbital along the axis of Vzz holds 1.25 electrons, and the two across it 1.24 each on average. These counts move charge from anions to cations, so they compare only between sites with like neighbours, and to about 0.03 electron. In our tests an imbalance of under 0.2 electron followed the gradient poorly.", "The remaining notes are on the crystal's structure and ground state.", "Without spin–orbit coupling, a narrow gap in r²SCAN of a compound of Sb, Te, Hg or Tl can be too wide as well as too narrow."]}, "run_times": {"this_property": ["r²SCAN single point with electric field gradients (24 atoms, 80 k-points): 58 s on 16 vCPUs (AMD EPYC).", "r²SCAN single point (24 atoms, 80 k-points): 66 s on 16 vCPUs (AMD EPYC).", "Together these used 33 vCPU-minutes."]}}